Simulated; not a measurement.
{"formula": "TlPa2Cl8", "space_group": "P-1", "property": "plasma frequency and Fermi velocity", "method": {"name": "r²SCAN+rVV10", "program": "The DFT code and BoltzTraP2 26.3.1", "known_error": "In our tests on 28 metals, its plasma frequencies missed the measured ones by 13% in the median and were mostly too high, most of all in the magnets Fe and FeSn, at 1.7 and 2.6 times the measured."}, "notes": ["BoltzTraP2 interpolated the bands from 1079 irreducible k-points. The sums over the Fermi surface are at 300 K, without spin–orbit coupling. The plasma frequency is Drude's, unscreened. All electrons are taken to have one mean free path λ, which isn't calculated. Correlations that make electrons heavier are left out.", "In reality an actinide's 5f bands are much changed by spin–orbit coupling and by correlation, which are left out, so these figures are only a rough guide wherever those bands reach the Fermi level.", "These are the figures of the magnetic order that is given, and can change much with that order.", "The remaining notes are on the crystal's structure and ground state.", "Few compounds of Pa have been made, so a missing competing phase is likelier than usual.", "A partly filled 5f shell has several states in r²SCAN, and a calculation can end in one that is up to 0.1 eV per atom above the lowest, with another gap and another ranking of the magnetic orders. An order of the 5f electrons can distort a crystal far more here than it really does: in our tests it strained a cubic one by 3.5%.", "r²SCAN+rVV10 can give a metal moments that are too large, or that the real one lacks, and can choose the wrong order."], "caution": "Some of these results are doubtful; see the notes after them.", "structure": {"cell": {"a": 5.468, "b": 7.193, "c": 7.939, "alpha": 111.03, "beta": 93.81, "gamma": 97.17}, "sites": [["Tl", "1a", 0, 0, 0], ["Pa", "2i", 0.4951, 0.3283, 0.6884], ["Cl", "2i", 0.009, 0.6983, 0.2203], ["Cl", "2i", 0.2178, 0.3746, 0.4046], ["Cl", "2i", 0.3462, 0.9282, 0.6397], ["Cl", "2i", 0.4692, 0.706, 0.9572]], "relaxed_in": "r²SCAN+rVV10", "starting_structure": "a calculated one from the Alexandria database"}, "values": {"plasma_frequency_eV": 0.27, "rms_fermi_velocity_1e5_m_per_s": 0.54, "resistivity_times_mean_free_path_1e-16_ohm_m2": 394, "lowest_plasma_frequency_eV": 0.16, "highest_plasma_frequency_eV": 0.38, "resistivity_times_mean_free_path_along_best_axis_1e-16_ohm_m2": 208, "resistivity_times_mean_free_path_along_worst_axis_1e-16_ohm_m2": 957, "spin_polarisation_of_current_percent": 100}, "ground_state": {"method": "r²SCAN+rVV10", "program": "dft", "energy_above_hull_meV_per_atom": 0, "magnetic_order": "ferromagnetic", "kind_of_order_is_decided_in_this_method": false}, "notes_on_the_results": {"notes": ["The plasma frequency is 0.38 eV at 19° from b, 0.21 at 17° from [1−1−1] and 0.16 at 18° from the normal to the bc plane, with a root mean square of 0.27.", "The resistivity times λ is 208 × 10⁻¹⁶ Ω m² at 16° from b, 566 at 21° from [1−1−1] and 957 at 16° from the normal to the bc plane, with a harmonic mean of 394.", "The mean plasma frequency is 0.27 eV for the majority spin and 0.00 eV for the minority spin, which add in squares. In these sums the two spins have 0.24 and 0.00 states per eV and atom. With one relaxation time, the current's spin polarisation is 100%, in favour of the majority spin.", "A plasma frequency under 0.2 eV may be mostly the k-mesh's noise.", "The remaining notes are on the crystal's structure and ground state.", "The crystal's relaxation began in space group C2/m with 11 atoms in the primitive cell, and didn't keep that symmetry.", "The ground state's moments on protactinium are the spins alone, without the orbital moments that spin–orbit coupling brings. The real moments on protactinium, and their order, may be quite different, or they may vanish.", "The magnetic order is undecided, since the lowest states are too close to rank with confidence.", "r²SCAN puts the filled 5f levels of protactinium too high and the empty ones too low, which can close a gap, and then makes its magnetic order unreliable. Such salts are usually insulators, so the real crystal may well have a gap."]}, "run_times": {"this_property": ["r²SCAN+rVV10 single point with band energies, 5 runs (11 atoms, 324 k-points, spin-polarised): from 55 s (bands at 151 k-points) to 2.1 min (bands at 1,079 k-points) on 16 vCPUs (Intel Xeon), summing to 6.4 min.", "BoltzTraP2, band interpolation and Boltzmann transport, 3 runs (11 atoms, 5 bands): from 3 s (151 irreducible k-points) to 4 s (1,079 irreducible k-points) on 4 vCPUs (AMD EPYC), summing to 10 s.", "Together these used 1.7 vCPU-hours."]}}